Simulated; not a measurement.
{"formula": "C5H6F6O2", "space_group": "P1", "property": "band gap", "method": {"name": "HSE06, without phonons or spin–orbit coupling, but for the values that name the coupling", "program": "dft", "known_error": "In our tests on crystals of molecules or rare-gas atoms, HSE06's gap was 2 to 4.6 eV narrower than our G₀W₀'s and 3.8 narrower than one measured band gap, though 0.3 above one edge of absorption."}, "values": {"band_gap_eV": 7.66, "gap_type": "direct", "valence_top_at": "Γ", "conduction_bottom_at": "Γ", "least_direct_gap_eV": 7.66, "band_gap_with_spin_orbit_eV": 7.66}, "structure": {"cell": {"a": 4.736, "b": 6.751, "c": 11.006, "alpha": 83.51, "beta": 83.92, "gamma": 85.21}, "sites": [["C", "1a", 0, 0, 0], ["C", "1a", 0.0258, 0.2279, 0.9832], ["C", "1a", 0.1834, 0.3009, 0.8611], ["C", "1a", 0.266, 0.2984, 0.356], ["C", "1a", 0.3863, 0.2328, 0.4779], ["C", "1a", 0.474, 0.0065, 0.4982], ["C", "1a", 0.5295, 0.92, 0.6303], ["C", "1a", 0.6755, 0.7101, 0.6372], ["C", "1a", 0.8005, 0.6944, 0.1282], ["C", "1a", 0.8788, 0.908, 0.1278], ["H", "1a", 0.0149, 0.5719, 0.8208], ["H", "1a", 0.0745, 0.2541, 0.7876], ["H", "1a", 0.072, 0.224, 0.353], ["H", "1a", 0.4, 0.232, 0.856], ["H", "1a", 0.3759, 0.571, 0.3124], ["H", "1a", 0.4222, 0.2544, 0.2819], ["H", "1a", 0.5123, 0.5964, 0.799], ["H", "1a", 0.5511, 0.6164, 0.5915], ["H", "1a", 0.6252, 0.6934, 0.0718], ["H", "1a", 0.8877, 0.7149, 0.5883], ["H", "1a", 0.8866, 0.5809, 0.2924], ["H", "1a", 0.9851, 0.6083, 0.0874], ["O", "1a", 0.1928, 0.5105, 0.8523], ["O", "1a", 0.2009, 0.5072, 0.3463], ["O", "1a", 0.7004, 0.6354, 0.7606], ["O", "1a", 0.7143, 0.6145, 0.2487], ["F", "1a", 0.0784, 0.9129, 0.2077], ["F", "1a", 0.1562, 0.2778, 0.0788], ["F", "1a", 0.1953, 0.2835, 0.5726], ["F", "1a", 0.2628, 0.9093, 0.9744], ["F", "1a", 0.2681, 0.904, 0.4625], ["F", "1a", 0.2737, 0.9158, 0.7002], ["F", "1a", 0.6228, 0.3329, 0.484], ["F", "1a", 0.6481, 0.0261, 0.1668], ["F", "1a", 0.6853, 0.0481, 0.6771], ["F", "1a", 0.7147, 0.971, 0.4233], ["F", "1a", 0.758, 0.3207, 0.9913], ["F", "1a", 0.8326, 0.9568, 0.9155]], "relaxed_in": "r²SCAN+rVV10", "starting_structure": "a measured one from the Crystallography Open Database"}, "ground_state": {"method": "r²SCAN+rVV10", "program": "dft", "energy_above_hull_meV_per_atom": 245, "band_gap_eV": 6.29, "magnetic_order": "none"}, "notes_on_the_results": {"notes": ["Spin–orbit coupling doesn't change the gap in r²SCAN on this structure, and so is taken not to change HSE06's.", "The remaining notes are on the crystal's structure and ground state.", "Its volume ends 8% smaller than in the measured structure from which it began. The calculation leaves out thermal and zero-point expansion."]}, "run_times": {"this_property": ["HSE06 single point with band energies (38 atoms, 18 k-points, bands at 6 k-points): 36 s on 16 vCPUs (Intel Xeon).", "r²SCAN single point, 2 runs (38 atoms): 11 s (30 k-points) and 33 s (120 k-points) on 16 vCPUs (Intel Xeon).", "r²SCAN single point with band energies, 2 runs (38 atoms, 30 k-points): 11 s (bands at 7 k-points) and 37 s (bands at 130 k-points) on 16 vCPUs (Intel Xeon).", "r²SCAN+SOC single point with band energies (38 atoms, 30 k-points, with a search for the band edges over many further k-points): 4.6 min on 16 vCPUs (Intel Xeon).", "Together these used 1.8 vCPU-hours.", "Of these, the runs added for a study of the band edges with spin–orbit coupling (methods run: r²SCAN, r²SCAN+SOC) used 98 vCPU-minutes.", "A calculation may also rest on runs that weren't added for it."]}}